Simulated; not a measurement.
{"molecule": "Mo(PF3)5", "what": "How pentakis(trifluorophosphine)molybdenum ionises, takes up an electron and breaks into ions, in the gas", "formula": "F15MoP5", "ligands": {"PF3": "trifluorophosphine"}, "about": "Each species is calculated as one molecule in vacuum, in its lowest form found. Molecules are chosen to fill series, and some have never been made.", "series": ["The ions of Mo(CO)₅₋ₙ(PF3)ₙ, in the gas", "The ions of Mo(PF3)ₙ, in the gas", "Ions by the loss of PF3 from Mo(PF3)ₙ, in the gas"], "method": {"program": "PySCF 2.15.1, with density fitting. Our own code converges most of its orbitals, by direct minimisation, moves the atoms, and does some of its sums in a faster order.", "structures": "Relaxed in ωB97X-D3(BJ) and def2-TZVP (def2-SVP on C and H past 12 atoms), with core potentials beyond Kr, and with diffuse s and p functions for an anion. Differences of its forces gave the harmonic vibrations. Hirshfeld's charges and spins rest on spherical, spin-restricted Hartree–Fock atoms in their ground configurations, with fractional fillings.", "search": "A neutral's shapes, conformers and spins were searched with the learned potential OrbMol-v2, and then with DFT. Each ion was relaxed in its likely spins, first in def2-SVP, from the neutral's structure, from forms that the potential proposed and, with up to 8 atoms, from stretched and bent ones. It's the lowest form that any start reached, even if its bonds changed. Other isomers weren't searched for, and may lie lower.", "energies": "Differences of single points on those structures, with all electrons and scalar relativity (X2C), in x2c-TZVPPall with diffuse s, p and d functions (on H, x2c-TZVPall with a diffuse s). Each electronic state is the lowest found in ωB97X-D3(BJ), and the other methods start from it. Open shells are unrestricted, and so is a singlet where that was found to lower it. The main method is ωB97M-V, whose VV10 term is added after convergence, and B2GP-PLYP is a double hybrid. Each species has the spin that is lowest in ωB97M-V, unless all three other functionals put another lower. PBE0, and r²SCAN more so, tend to spread a hole or an extra electron too widely, which makes such ions too stable. An anion counts only if it holds its electron, in ωB97M-V and at its own structure, since the energy of one that doesn't depends on the basis.", "shared_terms": "Every method's value includes the same spin–orbit shift, from two-component X2C with Boettger's screening, in a split-valence basis, with 30% exact and 70% non-collinear Slater exchange, whose spin part is scaled where a transition metal's spin would otherwise change. In tests that scaling itself lowered a state by up to 0.14 eV (2% of an ionisation energy), and which states had it isn't recorded. The shift can also miss much of a degenerate level's lowering, which matters most in small radicals of heavy metals. Adiabatic values and thresholds are for 0 K, with the same unscaled zero-point energies. Vertical ones have none. An affinity is positive where the anion lies below the neutral.", "neutrals_whose_search_was_refined_in_PBE0-D3(BJ)_in_dft": ["Mo(PF3)5", "Mo(PF3)4", "PF3"]}, "checks_against_measurements": ["On 24 measured vertical ionisation energies of transition metals' compounds (d⁰ and d¹⁰ halides and oxides, metallocenes and two carbonyls), ωB97M-V is off by a mean of 0.22 eV (2.3%), which passes the limit of 5% that was set beforehand, as do its trends. It had no case like this one, so this counts as unchecked.", "On 23 measured adiabatic ionisation energies of transition metals' compounds (small oxides, carbonyls, Cp compounds and three monofluorides), ωB97M-V is off by a mean of 0.22 eV (2.9%), which passes the limit of 5% that was set beforehand, as do its trends. It had no case like this one, so this counts as unchecked.", "On 36 measured adiabatic electron affinities of transition metals' compounds (mostly oxides and carbonyls, with only two halides), ωB97M-V is off by a mean of 0.20 eV (9.8%), which passes the limit of 12% that was set beforehand, as do its trends. It had no case like this one, so this counts as unchecked.", "On 14 measured vertical detachment energies (two thirds of them of metal halides' closed-shell anions), ωB97M-V is off by a mean of 0.13 eV (2.7%), but that is too few to judge. It gave no value for 1 more. Its mean signed error is -2.0%, and its largest is 0.22 eV. Its differences between related molecules are 17% off, and 5 of the 5 that are clearly not zero have the right sign. The other methods' mean errors are PBE0-D3(BJ) 11.1% on 14, r²SCAN-D4 15.0% on 14, B2GP-PLYP-D3(BJ) 5.4% on 14, CCSD(T) 1.2% on 14.", "On 16 measured thresholds of dissociative ionisation (of halomethanes, three hydrides and three carbonyls), ωB97M-V is off by a mean of 0.25 eV (2.1%), which passes the limit of 3% that was set beforehand, as do its trends. It had no case like this one, so this counts as unchecked.", "Vertical affinities and the other thresholds have no check of their own."], "check_of_the_search": "120 of these molecules, of up to 25 atoms, were drawn at random and calculated again from other starts, with twice the search. Of 63 main-group ones, 59 kept their ionisation energies and adiabatic affinity within 0.05 eV (about 0.5% of an ionisation energy), and in 1 a value changed by over 0.2 eV or only one search found the ion. Of 57 with a transition metal, 54 kept their ionisation energies and adiabatic affinity within 0.05 eV (about 0.5% of an ionisation energy), and in none a value changed by over 0.2 eV or only one search found the ion.", "check_in_a_second_code": "Psi4 1.11 repeated ωB97M-V's single points for 56 small molecules drawn at random, from its own first guess and with no search for the electronic state. Of 99 adiabatic ionisation energies and affinities, 88 agree within 0.02 eV (about 0.2% of an ionisation energy, or 1% of an affinity), and 9 differ by over 0.1 eV. In 8 of those Psi4's total energies are the higher, as they would be if it stopped in a higher state. The median difference is 0.3 meV. ", "ionisation": {"vertical_ionisation_energy": {"eV": {"ωB97M-V": 9.0, "PBE0-D3(BJ)": 9.09, "r²SCAN-D4": 9.01, "B2GP-PLYP-D3(BJ)": 9.36}, "agreement": "They agree on its sign, and span 0.36 eV (4% of ωB97M-V's).", "of_which_eV": {"spin–orbit": -0.01}}, "adiabatic_ionisation_energy": {"eV": {"ωB97M-V": 8.26, "PBE0-D3(BJ)": 8.38, "r²SCAN-D4": 8.38, "B2GP-PLYP-D3(BJ)": 8.64}, "agreement": "They agree on its sign, and span 0.38 eV (5% of ωB97M-V's).", "of_which_eV": {"zero-point": 0.0, "spin–orbit": 0.0}}, "the_ion's_relaxation_from_the_neutral's_structure_in_ωB97M-V_eV": -0.76, "the_orbital_that_is_emptied_in_ωB97M-V": {"percent_on": {"Mo 4d": 77, "P 3p": 10, "F 2p": 8, "beyond the free atoms' filled and partly filled shells": 4}, "rms_radius_Å": 1.6, "without_that_electron_it_is_a": "doublet"}}, "attachment": {"vertical_electron_affinity": {"eV": {"ωB97M-V": 2.15, "PBE0-D3(BJ)": 2.2, "r²SCAN-D4": 2.16, "B2GP-PLYP-D3(BJ)": 2.31}, "agreement": "They agree on its sign, and span 0.16 eV (7% of ωB97M-V's).", "of_which_eV": {"spin–orbit": 0.0}}, "adiabatic_electron_affinity": {"eV": {"ωB97M-V": 2.63, "PBE0-D3(BJ)": 2.68, "r²SCAN-D4": 2.69, "B2GP-PLYP-D3(BJ)": 2.74}, "agreement": "They agree on its sign, and span 0.11 eV (4% of ωB97M-V's).", "of_which_eV": {"zero-point": 0.05, "spin–orbit": 0.0}}, "anion's_vertical_detachment_energy": {"eV": {"ωB97M-V": 3.16, "PBE0-D3(BJ)": 3.2, "r²SCAN-D4": 3.13, "B2GP-PLYP-D3(BJ)": 3.3}, "agreement": "They agree on its sign, and span 0.17 eV (5% of ωB97M-V's).", "of_which_eV": {"spin–orbit": 0.0}}, "the_ion's_relaxation_from_the_neutral's_structure_in_ωB97M-V_eV": -0.43, "the_extra_electron's_orbital_in_the_relaxed_anion_in_ωB97M-V": {"percent_on": {"P 3p": 37, "Mo 4d": 32, "F 2p": 8, "Mo 5s": 5, "P 3s": 5, "beyond the free atoms' filled and partly filled shells": 10}, "rms_radius_Å": 2.0, "without_that_electron_it_is_a": "singlet"}}, "breaking": {"a_threshold_is": "The least energy that an electron has to bring, for two parts at rest in their lowest forms. An ion can appear later than that, since no barrier or rate of breaking is calculated, and attachment happens only at the molecule's resonances, which aren't calculated either. A negative threshold means that the step gives out energy. To break a bond into neutrals or an ion pair, an electron usually has to excite the molecule first, which can take several eV more than the energy given. Only the breaks that are listed were calculated, and another, such as one within a ligand or the loss of H2 or HX, may need less.", "breaks": [{"parts": [{"species": "Mo(PF3)4", "name": "tetrakis(trifluorophosphine)molybdenum", "spins": {"Mo(PF3)4": "singlet", "Mo(PF3)4⁺": "doublet", "Mo(PF3)4⁻": "doublet"}, "in_ωB97M-V_eV": {"adiabatic ionisation energy": 8.06, "adiabatic electron affinity": 2.24}}, {"species": "PF3", "name": "phosphorus trifluoride", "spins": {"PF3": "singlet", "PF3⁺": "doublet", "PF3⁻": "doublet"}, "in_ωB97M-V_eV": {"adiabatic ionisation energy": 11.4, "adiabatic electron affinity": -0.36}}], "thresholds": [{"bond dissociation energy at 0 K": "Mo(PF3)5 → Mo(PF3)4 + PF3", "eV": {"ωB97M-V": 1.63, "PBE0-D3(BJ)": 1.75, "r²SCAN-D4": 1.71, "B2GP-PLYP-D3(BJ)": 1.83}, "agreement": "They agree on its sign, and span 0.20 eV (12% of ωB97M-V's).", "of_which_eV": {"zero-point": -0.07, "spin–orbit": 0.0}}, {"dissociative ionisation": "e⁻ + Mo(PF3)5 → Mo(PF3)4⁺ + PF3 + 2 e⁻", "eV": {"ωB97M-V": 9.69, "PBE0-D3(BJ)": 9.94, "r²SCAN-D4": 9.92, "B2GP-PLYP-D3(BJ)": 10.28}, "agreement": "They agree on its sign, and span 0.59 eV (6% of ωB97M-V's).", "of_which_eV": {"zero-point": -0.06, "spin–orbit": 0.0}, "dissociation_energy_of_Mo(PF3)5⁺_into_these_in_ωB97M-V_eV": 1.44}, {"dissociative ionisation": "e⁻ + Mo(PF3)5 → Mo(PF3)4 + PF3⁺ + 2 e⁻", "eV": {"ωB97M-V": 13.03, "PBE0-D3(BJ)": 12.93, "r²SCAN-D4": 12.73, "B2GP-PLYP-D3(BJ)": 13.09}, "agreement": "They agree on its sign, and span 0.36 eV (3% of ωB97M-V's).", "of_which_eV": {"zero-point": -0.04, "spin–orbit": 0.0}, "dissociation_energy_of_Mo(PF3)5⁺_into_these_in_ωB97M-V_eV": 4.77}, {"dissociative attachment": "e⁻ + Mo(PF3)5 → Mo(PF3)4⁻ + PF3", "eV": {"ωB97M-V": -0.62, "PBE0-D3(BJ)": -0.57, "r²SCAN-D4": -0.65, "B2GP-PLYP-D3(BJ)": -0.53}, "agreement": "They agree on its sign, and span 0.12 eV (19% of ωB97M-V's).", "of_which_eV": {"zero-point": -0.12, "spin–orbit": 0.0}, "dissociation_energy_of_Mo(PF3)5⁻_into_these_in_ωB97M-V_eV": 2.02}, {"dissociative attachment": "e⁻ + Mo(PF3)5 → Mo(PF3)4 + PF3⁻", "eV": {"ωB97M-V": 1.99, "PBE0-D3(BJ)": 1.95, "r²SCAN-D4": 1.88, "B2GP-PLYP-D3(BJ)": 2.17}, "agreement": "They agree on its sign, and span 0.29 eV (15% of ωB97M-V's).", "of_which_eV": {"zero-point": -0.15, "spin–orbit": 0.0}, "dissociation_energy_of_Mo(PF3)5⁻_into_these_in_ωB97M-V_eV": 4.62}, {"ion pair": "e⁻ + Mo(PF3)5 → Mo(PF3)4⁺ + PF3⁻ + e⁻", "eV": {"ωB97M-V": 10.06, "PBE0-D3(BJ)": 10.14, "r²SCAN-D4": 10.08, "B2GP-PLYP-D3(BJ)": 10.62}, "agreement": "They agree on its sign, and span 0.56 eV (6% of ωB97M-V's).", "of_which_eV": {"zero-point": -0.14, "spin–orbit": 0.0}}]}], "notes": ["In ωB97M-V the lowest dissociative ionisation here is e⁻ + Mo(PF3)5 → Mo(PF3)4⁺ + PF3 + 2 e⁻, at 9.69 eV. It's the lowest in the other methods too.", "In ωB97M-V the lowest dissociative attachment here is e⁻ + Mo(PF3)5 → Mo(PF3)4⁻ + PF3, at -0.62 eV. It's the lowest in the other methods too."]}, "structures": [{"species": "Mo(PF3)5", "spin": "singlet", "in_ωB97X-D3(BJ)": {"parts": [{"part": "Mo", "count": 1, "Hirshfeld_charge_e": 0.01}, {"part": "PF3", "count": 4, "distances_Å": {"Mo–P": 2.33}, "Hirshfeld_charge_e": 0.01}, {"part": "PF3", "count": 1, "distances_Å": {"Mo–P": 2.215}, "Hirshfeld_charge_e": -0.06}], "angles_degrees": {"P–Mo–P": [88, 89, 90, 91, 92, 177, 179]}, "zero_point_energy_eV": 1.497, "atoms_Å": "Mo 0.000 0.000 0.000; F 0.288 2.749 1.968; P -0.687 1.608 1.540; F -1.912 2.513 1.200; F -1.138 1.157 2.974; F -0.165 -1.807 -2.869; P 0.666 -1.588 -1.567; F 0.740 -3.082 -1.095; F 2.070 -1.498 -2.242; F 2.718 1.493 1.445; P 2.243 0.297 0.562; F 2.975 -0.850 1.344; F 3.279 0.478 -0.591; F -2.877 -1.719 -0.338; P -2.200 -0.346 -0.684; F -3.365 0.585 -0.221; F -2.519 -0.318 -2.211; F 1.165 2.823 -1.240; P 0.196 1.613 -1.505; F -1.056 2.468 -1.921; F 0.694 1.293 -2.962"}}, {"species": "Mo(PF3)5⁺", "spin": "doublet", "⟨S²⟩_in_ωB97M-V": 0.75, "spins_relaxed": ["doublet", "quartet"], "starts_relaxed": {"by the learned potential": 34, "by DFT": 6}, "in_ωB97X-D3(BJ)": {"parts": [{"part": "Mo", "count": 1, "Hirshfeld_charge_e": 0.14, "Hirshfeld_spin": 0.75}, {"part": "PF3", "count": 1, "distances_Å": {"Mo–P": 2.387}, "Hirshfeld_charge_e": 0.15, "Hirshfeld_spin": 0.02}, {"part": "PF3", "count": 1, "distances_Å": {"Mo–P": 2.372}, "Hirshfeld_charge_e": 0.14, "Hirshfeld_spin": 0.02}, {"part": "PF3", "count": 1, "distances_Å": {"Mo–P": 2.425}, "Hirshfeld_charge_e": 0.2, "Hirshfeld_spin": 0.05}, {"part": "PF3", "count": 1, "distances_Å": {"Mo–P": 2.409}, "Hirshfeld_charge_e": 0.19, "Hirshfeld_spin": 0.05}, {"part": "PF3", "count": 1, "distances_Å": {"Mo–P": 2.316}, "Hirshfeld_charge_e": 0.18, "Hirshfeld_spin": 0.1}], "angles_degrees": {"P–Mo–P": [85, 89, 90, 91, 94, 176, 179]}, "zero_point_energy_eV": 1.496, "atoms_Å": "Mo 0.000 0.000 0.000; F 0.260 2.847 1.786; P -0.701 1.652 1.574; F -2.018 2.426 1.346; F -0.898 1.178 3.035; F 0.064 -1.670 -2.941; P 0.747 -1.629 -1.553; F 0.590 -3.106 -1.117; F 2.229 -1.625 -2.003; F 2.775 1.094 1.775; P 2.344 0.210 0.585; F 3.071 -1.105 0.947; F 3.259 0.774 -0.522; F -2.818 -1.740 -0.230; P -2.294 -0.345 -0.649; F -3.446 0.552 -0.156; F -2.596 -0.346 -2.163; F 1.036 2.847 -1.216; P 0.211 1.614 -1.647; F -1.074 2.282 -2.188; F 0.900 1.270 -2.986"}}, {"species": "Mo(PF3)5⁻", "spin": "doublet", "⟨S²⟩_in_ωB97M-V": 0.75, "starts_relaxed": {"by the learned potential": 20, "by DFT": 3}, "in_ωB97X-D3(BJ)": {"parts": [{"part": "Mo", "count": 1, "Hirshfeld_charge_e": -0.15, "Hirshfeld_spin": 0.45}, {"part": "PF3", "count": 4, "distances_Å": {"Mo–P": 2.293}, "Hirshfeld_charge_e": -0.16, "Hirshfeld_spin": 0.14}, {"part": "PF3", "count": 1, "distances_Å": {"Mo–P": 2.202}, "Hirshfeld_charge_e": -0.23, "Hirshfeld_spin": 0.01}], "angles_degrees": {"P–Mo–P": [88, 91, 92, 95, 170, 173]}, "zero_point_energy_eV": 1.442, "atoms_Å": "Mo 0.000 0.000 0.000; F 1.485 -2.810 1.148; P 0.199 -1.895 1.276; F -0.829 -3.099 1.130; F 0.184 -1.868 2.857; F 3.012 0.227 1.398; P 2.141 0.507 0.092; F 3.215 -0.115 -0.908; F 2.661 2.004 -0.082; F -0.772 3.208 -0.885; P -0.562 1.728 -1.399; F -1.889 1.678 -2.275; F 0.379 2.115 -2.611; F -1.932 1.425 2.451; P -0.466 1.277 1.851; F 0.225 0.963 3.237; F -0.153 2.826 1.859; F -1.067 -1.998 -2.543; P 0.198 -1.330 -1.852; F 1.062 -2.655 -1.818; F 0.814 -0.767 -3.195"}}], "run_times": ["ωB97X-D3(BJ) relaxations of a neutral species, with its vibrations, and its single points in four functionals and with spin–orbit coupling, and its ions at that structure, its Hartree–Fock orbitals and its dipole in small fields, in PySCF (21 atoms): 6,000 s on 32 vCPUs (AMD EPYC).", "search over the ions' shapes, conformers and spins, with the learned potential OrbMol-v2, 3 runs (4 to 21 atoms): 19 to 127 s each on 4 vCPUs (AMD EPYC).", "ωB97X-D3(BJ) relaxations of a cation, with its vibrations, and its single points in four functionals and with spin–orbit coupling, in PySCF (21 atoms): 9,524 s on 32 vCPUs (AMD EPYC).", "ωB97X-D3(BJ) relaxations of an anion, with its vibrations, and its single points in four functionals and with spin–orbit coupling, in PySCF (21 atoms): 10,152 s on 32 vCPUs (AMD EPYC).", "ωB97X-D3(BJ) relaxations of a neutral species, with its vibrations, and its single points in four functionals and with spin–orbit coupling, and its ions at that structure, its Hartree–Fock orbitals and its dipole in small fields, in PySCF (17 atoms): 4,391 s on 16 vCPUs (AMD EPYC).", "ωB97X-D3(BJ) relaxations of a cation, with its vibrations, and its single points in four functionals and with spin–orbit coupling, in PySCF (17 atoms): 6,557 s on 16 vCPUs (AMD EPYC).", "ωB97X-D3(BJ) relaxations of an anion, with its vibrations, and its single points in four functionals and with spin–orbit coupling, in PySCF (17 atoms): 9,858 s on 16 vCPUs (AMD EPYC).", "ωB97X-D3(BJ) relaxations of a neutral species, with its vibrations, and its single points in four functionals and with spin–orbit coupling, and its ions at that structure, its Hartree–Fock orbitals and its dipole in small fields, in PySCF (4 atoms): 63 s on 4 vCPUs (AMD EPYC).", "ωB97X-D3(BJ) relaxations of a cation, with its vibrations, and its single points in four functionals and with spin–orbit coupling, in PySCF (4 atoms): 135 s on 4 vCPUs (AMD EPYC).", "ωB97X-D3(BJ) relaxations of an anion, with its vibrations, and its single points in four functionals and with spin–orbit coupling, in PySCF (4 atoms): 226 s on 4 vCPUs (AMD EPYC)."]}